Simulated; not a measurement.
{"formula": "As2O3", "space_group": "P2_1/c", "property": "the cohesive energy", "method": {"name": "diffusion Monte Carlo on cohesion, starting from the crystal as relaxed in r²SCAN+rVV10", "program": "QMCPACK 4.4.0; Quantum ESPRESSO 7.5", "as_run": ["QMCPACK calculated the energy by diffusion Monte Carlo, with the nodes of LDA's orbitals, for the structure that r²SCAN+rVV10 relaxed, and moved no atom."], "by_quantity": ["cohesive energy: diffusion Monte Carlo"], "in_general": "Fixed-node diffusion Monte Carlo on LDA's orbitals with ccECP pseudopotentials, extrapolated from two supercells and two time steps, without vibrations or spin–orbit coupling. In our tests this set-up missed twelve simple crystals' measurements without zero-point energy (Goldzak et al., 2022) by 0.05 eV per atom on average and 0.12 at most. r²SCAN's average was 0.06. This set-up missed some compounds of Ti or later groups' metals by up to 0.8. Quantum ESPRESSO gives the crystal's orbitals and size corrections, and QMCPACK its energy. The free atoms are QMCPACK's on PySCF's orbitals, or PySCF's alone for H, Li, Be, Na and Mg. Our own scripts extrapolate the energies.", "caveats": ["The error is that of the walks' statistics and of the extrapolation from two supercells to an endless crystal, with an allowance for the fixed nodes and the pseudopotentials. That allowance, 0.06 eV per atom, mostly cancels between two forms of one formula. But a run scatters by about 0.02, or about its statistical error where that is larger, and such scatter doesn't cancel."]}, "notes": ["QMCPACK calculated the energy by diffusion Monte Carlo, with the nodes of LDA's orbitals, for the structure that r²SCAN+rVV10 relaxed, and moved no atom.", "The error is that of the walks' statistics and of the extrapolation from two supercells to an endless crystal, with an allowance for the fixed nodes and the pseudopotentials. That allowance, 0.06 eV per atom, mostly cancels between two forms of one formula. But a run scatters by about 0.02, or about its statistical error where that is larger, and such scatter doesn't cancel. The statistical error is a chosen aim, which longer walks would lower."], "structure": {"cell": {"a": 4.525, "b": 12.846, "c": 6.68, "beta": 127.92}, "sites": [["As", "4e", 0.1551, 0.1481, 0.1493], ["As", "4e", 0.2852, 0.099, 0.7412], ["O", "4e", -0.0005, 0.5998, 0.6564], ["O", "4e", 0.1408, 0.2177, 0.5678], ["O", "4e", 0.313, 0.6399, 0.4491]], "relaxed_in": "r²SCAN+rVV10", "starting_structure": "a measured one from the Crystallography Open Database"}, "values": {"cohesive_energy_by_diffusion_Monte_Carlo_in_eV_per_atom": 4.09, "correction_by_diffusion_Monte_Carlo_to_the_cohesive_energy_in_eV_per_atom": -0.14}, "notes_on_the_results": {"notes": ["Cohesive energy by diffusion Monte Carlo: 4.09 ± 0.08 eV per atom, from free atoms with the same pseudopotentials, without zero-point motion.", "r²SCAN+rVV10 itself gives 4.23 eV per atom, so the correction by diffusion Monte Carlo is −0.14 ± 0.08.", "The walks were in supercells of 20 and 60 atoms at a time step of 0.025 Ha⁻¹, and in the smaller at 0.05 too. Their cohesive energies were first corrected in LDA, by −0.053 and −0.009 eV per atom for their k-points, and by −0.313 and −0.104 for their size, after Kwee, Zhang and Krakauer (2008). The extrapolation to an endless crystal then changes the larger's by +0.016, and that to no time step by −0.056. The walks' statistics alone give an error of 0.037."], "on_the_method": {"uncertainty_of_the_calculation": {"cohesive energy": "0.08 eV per atom"}}}, "run_times": {"this_calculation": ["Quantum ESPRESSO, LDA ground states without and with the KZK finite-size correction (20 atoms, 32 k-points, 420 Ry cutoff): 12 min on 32 vCPUs (AMD EPYC)."]}}